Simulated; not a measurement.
{"formula": "HgCdNiF6", "space_group": "P-31c", "property": "effective masses", "method": {"name": "r²SCAN+U without spin–orbit coupling or phonons, as the bare bands' conductivity masses, averaged over each edge's carriers at 300 K", "program": "The DFT code and BoltzTraP2 26.3.1"}, "notes": ["A carrier's mass is the harmonic mean over directions.", "The distance to the next band is the least at one k-point, among the states within 0.1 eV of the edge.", "Spin–orbit coupling on its heavy atoms can change the masses markedly.", "The moments are held in their order, which a real crystal may have lost at 300 K. Another order, even of nearly the same energy, can halve or double a heavy mass.", "These masses can depend strongly on the U, and with the same U two codes differed by a quarter in one of our tests. Real carriers in such a crystal may hop as small polarons, which are left out.", "Coordinates of k are in the reciprocal axes of the conventional cell.", "The remaining notes are on the crystal's structure and ground state.", "In our tests on five chlorides and bromides, the gap in r²SCAN with a U was up to 1.5 eV too narrow. We have tested no fluoride, whose gap may be several eV too narrow.", "r²SCAN+U can choose the wrong magnetic order, or give one to a crystal that really has none."], "caution": "Some of these results are doubtful; see the notes after them.", "values": {"electron_mass_mₑ": 0.49, "electron_masses_by_direction_mₑ": {"in the ab plane": 0.47, "along c": 0.53}, "electron_density_of_states_mass_mₑ": 0.49, "effective_density_of_conduction_states_at_300_K_per_cm3": 8.5e+18, "conduction_bottom_at": "Γ", "distance_to_the_next_conduction_band_of_its_spin_eV": 1.38, "hole_mass_mₑ": 14, "hole_masses_by_direction_mₑ": {"in the ab plane": 16, "along c": 12}, "hole_density_of_states_mass_mₑ": 14, "effective_density_of_valence_states_at_300_K_per_cm3": 1.3e+21, "valence_top_at": "near k = (0, 0, 0.4)", "distance_to_the_next_valence_band_of_its_spin_eV": 0.0}, "structure": {"cell": {"a": 5.606, "c": 9.117}, "sites": [["Hg", "2c", "1/3", "2/3", 0.25], ["Cd", "2b", 0, 0, 0], ["Ni", "2d", "2/3", "1/3", 0.25], ["F", "12i", 0.0404, 0.3597, 0.6294]], "relaxed_in": "r²SCAN+U (U = 2.4 eV on Ni)", "starting_structure": "a calculated one from the Alexandria database"}, "ground_state": {"method": "r²SCAN+U", "program": "dft", "energy_above_hull_meV_per_atom": 54, "magnetic_order": "antiferromagnetic"}, "notes_on_the_results": {"on_the_method": {"known_error": "We have no test on magnets or on bands as narrow as its holes', whose masses depend strongly on the functional and the U, and whose real carriers often hop as small polarons."}}, "run_times": {"this_property": ["r²SCAN+U single point with band energies, 6 runs (18 atoms, 196 k-points, spin-polarised): from 26 s (bands at 40 k-points) to 2.3 min (bands at 320 k-points) on 16 vCPUs, summing to 6.8 min.", "BoltzTraP2, band interpolation and Boltzmann transport (18 atoms, 16 bands, 124 irreducible k-points): 12 s on 4 vCPUs (AMD EPYC).", "Together these used 1.8 vCPU-hours."]}}